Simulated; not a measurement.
{"material": "amorphous SiO₂ on 4H-SiC", "family": "amorphous insulators on GaN and silicon carbide", "design": {"channel": "4H-SiC", "host": "Si", "guest": null, "share": 0.5, "nitrogen": 0}, "what": "one cell of amorphous SiO₂", "formula": "O78Si39", "method": "Quenched from the melt with the learned potential PET-MAD, which also gave the vibrations, and relaxed with its cell in r²SCAN (our DFT code). The gap with vibrations is from one snapshot, so its difference from the gap at rest is noisy. A gap is at Γ. It passes over one filled level for every 20 anions, and up to as many empty ones that are spread over fewer than ten atoms. The optical permittivity is from r²SCAN in VASP.", "check_against_measurements": {"summary": "Barriers for holes were compared with 18 photoemission values from three groups, mostly of simple oxides on GaN. A change of insulator within one group's values was 0.63 eV off, against 1.03 eV for predicting no change, but among the metal oxides alone it was hardly better than predicting no change. Barriers for electrons failed the same check (1.6 eV off, no better than no change), and oxynitrides, the interface's own dipole and the other properties are unchecked.", "properties": {"barrier for holes": {"bar": "missed, with an error in a change of 0.63 eV, where 0.5 was allowed and predicting no change gives 1.03", "least_change_taken_as_resolved": "0.65 eV"}}, "failed": {"barrier for electrons": "an error in a change of 1.63 eV, against a bar of 0.50 and 1.60 for predicting no change"}}, "caveats": ["The hybrid's gaps of these glasses can miss those of real films by about 2 eV either way. Silica's is 9.9 eV against a measured 8.9 (Afanas'ev and Stesmans, 2000), and MgO's barriers on GaN are 2.3 eV for holes and 0.1 for electrons, against a measured 1.2 and 2.8 (Supardan and colleagues, 2019)."], "caution": "Some of these results are doubtful; see the notes after them.", "quench_ps": 13.8, "partly_crystallised": false, "density_g_cm3": 2.198, "optical_permittivity_zz": 2.11, "gap_ev": {"r2scan": 6.263, "hse06": 7.37, "dielectric_dependent_pbe0": 10.507, "dielectric_dependent_pbe0_with_vibrations": 10.189}, "cations": {"Si": {"anions_around": 4.0, "median_bond_angstrom": 1.619}}, "largest_force_left_ev_angstrom": 0.01, "structure_from_learned_potential": {"lattice_angstrom": [[12.048, 0.0, 0.0], [0.0, 12.048, 0.0], [0.0, 0.0, 12.048]], "sites_fractional": [["O", 0.6563, 0.1394, 0.8166], ["O", 0.4265, 0.3674, 0.5692], ["O", 0.4248, 0.9034, 0.141], ["O", 0.7976, 0.6048, 0.0759], ["O", 0.7134, 0.3676, 0.4947], ["O", 0.553, 0.2945, 0.29], ["O", 0.9051, 0.798, 0.7489], ["Si", 0.9834, 0.4654, 0.6733], ["O", 0.7164, 0.4266, 0.2916], ["O", 0.9903, 0.9297, 0.4077], ["O", 0.4999, 0.3101, 0.7733], ["O", 0.5539, 0.7667, 0.4594], ["O", 0.7332, 0.5013, 0.8129], ["O", 0.7477, 0.9144, 0.825], ["Si", 0.1331, 0.6373, 0.7571], ["O", 0.3725, 0.7172, 0.754], ["Si", 0.7784, 0.7866, 0.786], ["Si", 0.0266, 0.8537, 0.736], ["O", 0.9628, 0.5611, 0.2017], ["O", 0.0419, 0.9747, 0.791], ["O", 0.0032, 0.2162, 0.0664], ["Si", 0.1456, 0.3149, 0.3571], ["O", 0.4224, 0.9156, 0.3615], ["Si", 0.7717, 0.3069, 0.0495], ["Si", 0.4044, 0.9841, 0.2456], ["O", 0.649, 0.3364, 0.0949], ["Si", 0.457, 0.5901, 0.2138], ["O", 0.0454, 0.161, 0.6563], ["O", 0.4271, 0.7894, 0.9544], ["Si", 0.9186, 0.1252, 0.1126], ["Si", 0.1073, 0.4936, 0.9625], ["Si", 0.2351, 0.6176, 0.1527], ["O", 0.0387, 0.8735, 0.6038], ["O", 0.8631, 0.0922, 0.7635], ["O", 0.5446, 0.4949, 0.1945], ["O", 0.1601, 0.2211, 0.2627], ["Si", 0.8841, 0.8856, 0.0908], ["O", 0.0817, 0.3814, 0.6356], ["O", 0.7795, 0.3151, 0.9156], ["O", 0.3766, 0.4966, 0.7327], ["Si", 0.7472, 0.0222, 0.4744], ["O", 0.5885, 0.2161, 0.6109], ["Si", 0.7941, 0.3813, 0.7998], ["O", 0.0182, 0.5871, 0.7151], ["O", 0.856, 0.3946, 0.1053], ["Si", 0.5157, 0.8965, 0.4579], ["O", 0.2174, 0.6201, 0.654], ["O", 0.9604, 0.0912, 0.2364], ["O", 0.71, 0.6996, 0.7023], ["Si", 0.472, 0.7558, 0.8341], ["Si", 0.058, 0.5498, 0.2945], ["Si", 0.6155, 0.3855, 0.2146], ["Si", 0.8079, 0.7246, 0.0196], ["O", 0.017, 0.5903, 0.4139], ["O", 0.1658, 0.561, 0.8624], ["O", 0.4163, 0.6268, 0.5562], ["O", 0.5791, 0.5011, 0.6762], ["Si", 0.3376, 0.2926, 0.5012], ["O", 0.9242, 0.4026, 0.7758], ["O", 0.1168, 0.7676, 0.7852], ["Si", 0.1112, 0.2577, 0.5881], ["Si", 0.2515, 0.1699, 0.1791], ["O", 0.7989, 0.1842, 0.0979], ["O", 0.284, 0.0439, 0.2208], ["O", 0.7945, 0.574, 0.4154], ["O", 0.8268, 0.9379, 0.5473], ["Si", 0.9383, 0.8662, 0.5156], ["Si", 0.71, 0.2615, 0.5752], ["O", 0.2104, 0.1777, 0.0495], ["O", 0.9762, 0.5207, 0.98], ["O", 0.0742, 0.2584, 0.4578], ["O", 0.128, 0.3607, 0.9533], ["O", 0.6228, 0.9771, 0.4484], ["Si", 0.7379, 0.0385, 0.7701], ["O", 0.4675, 0.0833, 0.7343], ["Si", 0.5014, 0.6422, 0.4535], ["O", 0.9006, 0.5048, 0.575], ["Si", 0.5235, 0.9671, 0.6898], ["O", 0.0868, 0.4192, 0.3001], ["O", 0.4347, 0.6324, 0.3386], ["Si", 0.4052, 0.7834, 0.0856], ["O", 0.2791, 0.7378, 0.1094], ["O", 0.7639, 0.7127, 0.8962], ["O", 0.7999, 0.019, 0.3505], ["O", 0.5562, 0.6495, 0.8394], ["O", 0.3621, 0.2449, 0.2006], ["Si", 0.6464, 0.5889, 0.7579], ["O", 0.7642, 0.1502, 0.52], ["O", 0.4923, 0.6961, 0.1391], ["Si", 0.001, 0.1012, 0.77], ["O", 0.8998, 0.7371, 0.5097], ["Si", 0.3494, 0.6143, 0.6712], ["O", 0.7562, 0.8348, 0.0819], ["O", 0.1632, 0.5436, 0.0708], ["O", 0.9353, 0.7802, 0.0209], ["O", 0.2612, 0.3612, 0.4126], ["O", 0.9095, 0.0084, 0.0423], ["O", 0.5231, 0.8686, 0.7808], ["Si", 0.4529, 0.2083, 0.2942], ["Si", 0.4731, 0.4147, 0.6878], ["Si", 0.9042, 0.6054, 0.4831], ["Si", 0.9004, 0.519, 0.0923], ["O", 0.9199, 0.8814, 0.2187], ["Si", 0.7035, 0.4763, 0.4157], ["O", 0.4621, 0.9259, 0.5786], ["O", 0.4035, 0.2046, 0.4213], ["O", 0.5903, 0.5418, 0.4476], ["O", 0.4934, 0.0852, 0.2572], ["O", 0.6554, 0.9998, 0.6652], ["O", 0.3411, 0.5394, 0.1733], ["Si", 0.9204, 0.9828, 0.3063], ["Si", 0.1047, 0.2313, 0.9814], ["O", 0.1613, 0.63, 0.2637], ["O", 0.2469, 0.2389, 0.5885], ["Si", 0.5528, 0.189, 0.7389], ["O", 0.0619, 0.1701, 0.869], ["O", 0.7586, 0.3064, 0.6934]]}, "structure_after_r2scan": {"lattice_angstrom": [[12.598, -0.181, 0.065], [-0.181, 11.611, 0.098], [0.065, 0.098, 12.105]], "sites_fractional": [["O", 0.6587, 0.1403, 0.8128], ["O", 0.4196, 0.3618, 0.5717], ["O", 0.4296, 0.9179, 0.1357], ["O", 0.8069, 0.6004, 0.0792], ["O", 0.7202, 0.3668, 0.4826], ["O", 0.5356, 0.3131, 0.2878], ["O", 0.9026, 0.7815, 0.7552], ["Si", 0.9833, 0.4653, 0.6671], ["O", 0.6962, 0.4482, 0.2817], ["O", 0.9836, 0.9364, 0.4112], ["O", 0.4962, 0.3021, 0.7735], ["O", 0.5513, 0.7632, 0.4392], ["O", 0.7269, 0.4953, 0.8103], ["O", 0.7534, 0.9133, 0.8214], ["Si", 0.1368, 0.6406, 0.7434], ["O", 0.3836, 0.7155, 0.7604], ["Si", 0.7788, 0.7808, 0.7882], ["Si", 0.0158, 0.8506, 0.7399], ["O", 0.9695, 0.5594, 0.2011], ["O", 0.0229, 0.9692, 0.8061], ["O", 0.0009, 0.229, 0.072], ["Si", 0.145, 0.3117, 0.3623], ["O", 0.4267, 0.9197, 0.3605], ["Si", 0.7708, 0.3052, 0.0511], ["Si", 0.4047, 0.9901, 0.245], ["O", 0.6528, 0.3318, 0.0964], ["Si", 0.4504, 0.5821, 0.2131], ["O", 0.0454, 0.1527, 0.6642], ["O", 0.4394, 0.7834, 0.9603], ["Si", 0.9178, 0.132, 0.1162], ["Si", 0.1079, 0.4984, 0.9613], ["Si", 0.2361, 0.6245, 0.1506], ["O", 0.0222, 0.8862, 0.6104], ["O", 0.8613, 0.1, 0.7661], ["O", 0.5325, 0.4953, 0.1609], ["O", 0.1607, 0.212, 0.2728], ["Si", 0.8903, 0.8861, 0.0934], ["O", 0.0763, 0.3768, 0.6395], ["O", 0.7837, 0.3146, 0.9171], ["O", 0.3766, 0.4913, 0.7339], ["Si", 0.7461, 0.0189, 0.4724], ["O", 0.5969, 0.225, 0.6117], ["Si", 0.7971, 0.3816, 0.7985], ["O", 0.0318, 0.5926, 0.6852], ["O", 0.8538, 0.3907, 0.1115], ["Si", 0.5194, 0.8962, 0.4512], ["O", 0.2313, 0.629, 0.6535], ["O", 0.9536, 0.1003, 0.241], ["O", 0.7071, 0.6979, 0.7054], ["Si", 0.4807, 0.7492, 0.84], ["Si", 0.0604, 0.5506, 0.2926], ["Si", 0.6059, 0.3944, 0.2038], ["Si", 0.8111, 0.724, 0.0199], ["O", 0.0172, 0.5913, 0.4098], ["O", 0.1542, 0.5593, 0.8499], ["O", 0.4247, 0.6263, 0.5593], ["O", 0.5738, 0.4962, 0.6778], ["Si", 0.3283, 0.2925, 0.5034], ["O", 0.9212, 0.417, 0.7769], ["O", 0.1138, 0.7722, 0.7754], ["Si", 0.1092, 0.252, 0.5923], ["Si", 0.2461, 0.1679, 0.184], ["O", 0.7996, 0.1784, 0.0977], ["O", 0.2854, 0.0404, 0.225], ["O", 0.8039, 0.5726, 0.4061], ["O", 0.8201, 0.9326, 0.5468], ["Si", 0.9317, 0.8697, 0.5189], ["Si", 0.7159, 0.2646, 0.5727], ["O", 0.1974, 0.1718, 0.0585], ["O", 0.9826, 0.5173, 0.9854], ["O", 0.0742, 0.2529, 0.4631], ["O", 0.1346, 0.3631, 0.9581], ["O", 0.6245, 0.9797, 0.4439], ["Si", 0.7402, 0.0411, 0.7672], ["O", 0.4782, 0.0751, 0.728], ["Si", 0.5058, 0.6322, 0.4538], ["O", 0.9016, 0.4957, 0.5692], ["Si", 0.5355, 0.959, 0.6862], ["O", 0.0899, 0.4165, 0.3002], ["O", 0.4434, 0.5904, 0.3456], ["Si", 0.4089, 0.7906, 0.0891], ["O", 0.2851, 0.7494, 0.1099], ["O", 0.7602, 0.7088, 0.9019], ["O", 0.7989, 0.0121, 0.3498], ["O", 0.558, 0.6392, 0.8444], ["O", 0.35, 0.2535, 0.2004], ["Si", 0.6421, 0.5824, 0.7589], ["O", 0.765, 0.1498, 0.5189], ["O", 0.4828, 0.7069, 0.1603], ["Si", 0.9934, 0.101, 0.7795], ["O", 0.9025, 0.7339, 0.5119], ["Si", 0.3562, 0.6153, 0.6736], ["O", 0.766, 0.8356, 0.0853], ["O", 0.1687, 0.5609, 0.0589], ["O", 0.9347, 0.781, 0.0184], ["O", 0.2545, 0.3648, 0.4176], ["O", 0.9195, 0.0133, 0.0451], ["O", 0.5369, 0.8627, 0.7833], ["Si", 0.4391, 0.2213, 0.2926], ["Si", 0.4685, 0.4091, 0.6883], ["Si", 0.9074, 0.6009, 0.4774], ["Si", 0.9064, 0.5166, 0.0949], ["O", 0.9225, 0.8799, 0.2212], ["Si", 0.7046, 0.4827, 0.4099], ["O", 0.4764, 0.913, 0.5773], ["O", 0.3908, 0.2081, 0.4188], ["O", 0.6044, 0.5475, 0.4614], ["O", 0.4857, 0.1001, 0.2538], ["O", 0.6616, 0.9991, 0.6625], ["O", 0.3334, 0.5416, 0.1754], ["Si", 0.9167, 0.9839, 0.3083], ["Si", 0.1007, 0.2314, 0.9883], ["O", 0.1608, 0.6344, 0.2587], ["O", 0.2391, 0.2362, 0.5913], ["Si", 0.5581, 0.1869, 0.7366], ["O", 0.0539, 0.1714, 0.8774], ["O", 0.7689, 0.3086, 0.6879]]}, "notes_on_the_results": {"known_limit": "Against 12 measured cases on GaN and SiC, ten of this method's conduction edges were within about 0.8 eV, as often high as low. MgO's was about 3 eV too low, and that of an oxide of Al and Ti 1.5 eV too high. So a change in the barrier for electrons between insulators was no better than predicting none. "}, "run_times": ["r²SCAN and HSE06 on the channel's crystal in our DFT code (8 atoms): 8 s on 16 vCPUs (Intel Xeon).", "melt, quench and vibrations of the glass with PET-MAD, 6 runs (117 atoms): 2,438 to 2,602 s each on 4 vCPUs (AMD EPYC).", "r²SCAN relaxation of the glass in our DFT code, 6 runs (117 atoms): 114 to 294 s each on 16 vCPUs (AMD EPYC, Intel Xeon).", "levels of the glass in our DFT code, once with HSE06 and twice with dielectric-dependent PBE0, 6 runs (117 atoms): 205 to 374 s each on 16 vCPUs (AMD EPYC, Intel Xeon).", "melt and quench of the insulator on the channel with PET-MAD, 10 runs (288 atoms): 740 to 2,058 s each on 16 vCPUs (AMD EPYC, Intel Xeon).", "r²SCAN relaxation of the stack in our DFT code, 10 runs (384 atoms): 130 to 495 s each on 16 vCPUs (AMD EPYC, Intel Xeon)."]}